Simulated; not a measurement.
{"formula": "Mn2VO3(PO4)", "space_group": "Cm", "property": "surface energy and band edges", "of": {"face": "(0 1 0)", "termination": "Mn, with O at 0.23 Å beneath it as cut"}, "method": {"name": "r²SCAN+U (U = 1.7 eV on Mn and 1 eV on V) on a slab, with HSE06 for the band edges that are marked so", "program": "dft", "known_error": "Magnets with a gap are untested, and on ten faces of other crystals ionisation energies were on average 0.8 eV too low in r²SCAN and 0.4 eV off in HSE06, and up to 1.7 and 1.1 too low. No slab in those tests had a U."}, "notes": ["The slab was started in the crystal's magnetic order, and no other was tried at the face.", "The moments are sizes, for each element's outermost atoms, however deep those lie. Each is within a sphere whose radius is about 0.4 of its atom's shortest bond, so a change in that bond at the face changes the value by that alone.", "The cut breaks 13.0 Mn–O (2.07 to 2.17 Å) bonds per nm², for the two new faces together.", "With a U, the d or f electrons at a face may have several states, and no other was sought.", "The slab is bare and stoichiometric. A learned potential (PET-OMat) chose its cut and starting positions, from which r²SCAN+U relaxed it, with its middle held. A reconstruction may have been missed.", "The remaining notes are on the crystal's structure and ground state.", "In our tests on oxides of divalent Mn or Ni, the gap in r²SCAN with a U was mostly too narrow, by up to 1.8 eV.", "r²SCAN+U can choose the wrong magnetic order, or give one to a crystal that really has none."], "structure": {"cell": {"a": 6.581, "b": 8.641, "c": 4.781, "beta": 102.82}, "sites": [["Mn", "4b", 0, 0.1919, 0], ["V", "2a", 0.2712, 0, 0.5934], ["P", "2a", 0.7306, 0, 0.4071], ["O", "2a", 0.1245, 0, 0.2522], ["O", "2a", 0.5298, 0, 0.5276], ["O", "2a", 0.9106, 0, 0.6767], ["O", "4b", 0.2325, 0.3537, 0.2259], ["O", "4b", 0.2649, 0.1647, 0.7868]], "relaxed_in": "r²SCAN+U (U = 1.7 eV on Mn and 1 eV on V)", "starting_structure": "a calculated one from the Materials Project", "slab": {"atoms": 55, "thickness_A": 21.6, "surface_cell": {"a": 4.78, "b": 6.58, "gamma": 77.2}}}, "values": {"surface_energy_J_per_m2": 0.77, "ionisation_energy_eV": 5.57, "electron_affinity_eV": 3.96, "ionisation_energy_hse06_eV": 6.15, "electron_affinity_hse06_eV": 3.56, "gap_at_face_eV": 1.61, "tensile_surface_stress_averaged_over_directions_N_per_m": 0.0, "outer_atoms_move_out_from_slab_middle_A": {"Mn": -0.27}, "moment_within_spheres_of_topmost_atoms_μB": {"Mn": 4.03}, "their_moment_within_spheres_in_the_crystal_μB": {"Mn": 4.13}}, "ground_state": {"method": "r²SCAN+U", "program": "dft", "energy_above_hull_meV_per_atom": 0, "magnetic_order": "ferromagnetic"}, "run_times": {"this_property": ["The learned potential PET-OMat, first guess at the structure, which DFT may not use (11 atoms): 10 s on 4 vCPUs (AMD EPYC).", "The learned potential PET-OMat, screening and relaxations of candidate slabs, 5 runs (at most 96 atoms): from 81 s (1 face) to 7.6 min (13 faces) on 16 vCPUs, summing to 16 min.", "r²SCAN+U single point, 15 runs (spin-polarised): from 20 s (22 atoms, 72 k-points) to 9.6 min (110 atoms, 63 k-points, cell with vacuum) on 16 vCPUs (AMD EPYC), summing to 39 min.", "r²SCAN+U single point, 5 runs (spin-polarised): from 23 s (11 atoms, 96 k-points) to 40 s (33 atoms, 6 k-points, cell with vacuum) on 4 vCPUs (AMD EPYC), summing to 2.3 min.", "r²SCAN+U relaxation in a fixed cell, 4 runs (spin-polarised, cell with vacuum): from 29 s (33 atoms, 12 k-points, 5 steps) to 2.8 min (110 atoms, 6 k-points, 8 steps) on 16 vCPUs (AMD EPYC), summing to 6.3 min.", "r²SCAN+U single point with band energies, 2 runs (20 k-points, spin-polarised, cell with vacuum): 2.1 min (55 atoms, bands at 29 k-points) and 7.2 min (110 atoms, bands at 16 k-points) on 16 vCPUs (AMD EPYC).", "r²SCAN+U single point with band energies (11 atoms, 75 k-points, bands at 1 k-point, spin-polarised): 14 s on 4 vCPUs (AMD EPYC).", "HSE06 single point with band energies (11 atoms, 75 k-points, bands at 4 k-points, spin-polarised): 37 s on 16 vCPUs (AMD EPYC).", "HSE06 single point, 2 runs (6 k-points, spin-polarised, cell with vacuum): 84 s (33 atoms) and 5.7 min (66 atoms) on 16 vCPUs (AMD EPYC).", "Together these used 21 vCPU-hours.", "These runs were for 5 cuts of its faces together."]}}